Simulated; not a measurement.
{"formula": "MgTi2O5", "space_group": "Cmcm", "property": "thermal expansion", "method": {"name": "the quasi-harmonic approximation to first order (Grüneisen's relation), by finite displacements in r²SCAN", "program": "The DFT code for the forces and stresses, with our own scripts for the phonons and their sums", "known_error": "In our test of r²SCAN on 31 insulators without moments, mostly simple and all bonded in three dimensions, the mean coefficient near 300 K was typically 9% from the measured one, and nine in ten were within 20%, while the seven whose axes were compared, all uniaxial, were typically 1 × 10⁻⁶/K off along an axis and 4 at worst, which a crystal that expands more may exceed."}, "notes": ["The phonons are frozen waves at 3 special wavevectors, in supercells of up to 32 atoms, with the crystal pulled and pushed by up to 0.8%.", "The modes and the stiffness are kept as at 0 K, so above 300 K a real crystal's coefficient usually rises further than these do.", "The full quasi-harmonic approximation, which lets the crystal soften as it swells and here, as a simplification, takes each frequency as a straight line in the strain, tends to overshoot in insulators.", "The listed modes are at the volume of 0 K, and their Grüneisen parameters are for pressure from all sides. A single mode's is less sure than a group's, above all at a low frequency.", "Left out are defects, melting and other changes of phase, and any anharmonicity beyond the modes' shift with strain.", "A mean coefficient is over the directions, and at one temperature unless a range is named. The bulk moduli are Reuss's bound. Those at 0 and 300 K are the static lattice's at those temperatures' volumes, so they have only the softening that comes from swelling. The modes are grouped by frequency, and their Grüneisen parameters are weighted by heat capacity. Those, the thermal pressures and any compliances are at the volume of 0 K with zero-point motion, and the mean coefficient is the thermal pressure over three times the modulus there.", "Wavevectors q are in the reciprocal axes of the conventional cell. After ≡ comes the shortest equivalent one.", "The remaining notes are on the crystal's structure and ground state.", "In a wide-gap oxide of Ti, V, Nb, Ta, Mo or W, the gap in r²SCAN is typically 0 to 15% below the measured edge of absorption, by our tests."], "caution": "Some of these results are doubtful; see the notes after them.", "structure": {"cell": {"a": 3.729, "b": 9.725, "c": 10.015}, "sites": [["Mg", "4c", 0, 0.196, 0.25], ["Ti", "8f", 0, 0.1328, 0.5672], ["O", "4c", 0, 0.7832, 0.25], ["O", "8f", 0, 0.0465, 0.113], ["O", "8f", 0, 0.3137, 0.0623]], "relaxed_in": "r²SCAN", "starting_structure": "a calculated one from the Materials Project"}, "values": {"mean_linear_expansion_at_300_K_1e-6_per_K": 7.0, "expansion_by_axis_at_300_K_1e-6_per_K": {"a": 3.7, "b": 7.2, "c": 10.1}, "thermal_pressure_by_axis_at_300_K_MPa_per_K": {"a": 3.4, "b": 3.6, "c": 3.7}, "compliances_at_0_K_per_TPa": {"S11": 4.47, "S22": 4.77, "S33": 4.58, "S12": -1.99, "S13": -1.17, "S23": -0.82}, "mean_linear_expansion_by_temperature_1e-6_per_K": {"100 K": null, "200 K": 5.3, "300 K": 7.0, "400 K": 8.0, "500 K": 8.5, "700 K": 9.0, "1000 K": 9.3, "1300 K": 9.4}, "mean_linear_expansion_from_300_to_1000_K_1e-6_per_K": 8.7, "fully_quasi_harmonic_expansion_at_300_K_1e-6_per_K": 7.2, "mean_gruneisen_parameter_at_300_K": 1.35, "mean_frequency_by_third_of_the_modes_cm-1": {"lowest": 194, "middle": 370, "highest": 618}, "gruneisen_parameter_by_third_of_the_modes": {"lowest": 1.1, "middle": 1.6, "highest": 1.3}, "part_of_mean_expansion_by_third_of_the_modes_1e-6_per_K": {"lowest": 2.5, "middle": 3.0, "highest": 1.5}, "thermal_pressure_at_300_K_MPa_per_K": 3.6, "zero_point_swelling_percent_of_volume": 0.82, "volume_at_300_K_Å3_per_atom": 11.48, "density_at_300_K_g_per_cm3": 3.62, "static_bulk_modulus_GPa": 176, "bulk_modulus_at_0_K_GPa": 171, "bulk_modulus_at_300_K_GPa": 169, "heat_capacity_at_constant_pressure_at_300_K_J_per_K_mol_atoms": 18.5, "specific_heat_at_300_K_J_per_g_K": 0.741, "calculated_wavevectors": [{"at": "q = (0, 0, 1/2)", "percent_of_zone": 25.0, "modes_as_cm-1_and_gruneisen_parameter": [[76, 1.5], [76, 1.5], [78, 0.0], [78, 0.0], [131, 1.7], [131, 1.7], [156, 1.1], [156, 1.1], [203, -0.63], [203, -0.63], [235, 1.83], [235, 1.83], [251, 1.35], [251, 1.35], [251, 2.04], [251, 2.04], [279, 2.32], [279, 2.32], [290, -0.62], [290, -0.62], [314, 1.68], [314, 1.68], [344, 1.71], [344, 1.71], [377, 1.81], [377, 1.81], [401, 1.53], [401, 1.53], [422, 3.25], [422, 3.25], [434, 0.95], [434, 0.95], [474, 1.1], [474, 1.1], [509, 0.6], [509, 0.6], [515, 2.24], [515, 2.24], [602, 1.14], [602, 1.14], [610, 1.76], [610, 1.76], [656, 1.08], [656, 1.08], [767, 1.12], [767, 1.12], [778, 1.13], [778, 1.13]]}, {"at": "q = (1, 0, 1/2) ≡ (0, 1, 1/2)", "percent_of_zone": 25.0, "modes_as_cm-1_and_gruneisen_parameter": [[125, -0.5], [125, -0.5], [145, 0.6], [145, 0.6], [146, 1.8], [146, 1.8], [178, 0.59], [178, 0.59], [179, 0.48], [179, 0.48], [195, 3.4], [195, 3.4], [233, 2.23], [233, 2.23], [254, 0.42], [254, 0.42], [291, -0.09], [291, -0.09], [301, 1.54], [301, 1.54], [313, 2.11], [313, 2.11], [343, 1.41], [343, 1.41], [354, 2.1], [354, 2.1], [389, 0.98], [389, 0.98], [422, 3.24], [422, 3.24], [430, 1.72], [430, 1.72], [454, 1.33], [454, 1.33], [515, 2.25], [515, 2.25], [519, 0.99], [519, 0.99], [564, 1.26], [564, 1.26], [606, 1.0], [606, 1.0], [610, 1.75], [610, 1.75], [771, 1.06], [771, 1.06], [861, 0.89], [861, 0.89]]}, {"at": "q = (1/2, 1/2, 1/2)", "percent_of_zone": 50.0, "modes_as_cm-1_and_gruneisen_parameter": [[142, 1.6], [142, 1.6], [153, 0.9], [153, 0.9], [171, -0.6], [171, -0.6], [190, 1.35], [190, 1.35], [214, 1.86], [214, 1.86], [248, 1.61], [248, 1.61], [284, 2.0], [284, 2.0], [301, 2.17], [301, 2.17], [332, 1.81], [332, 1.81], [340, 1.47], [340, 1.47], [352, 1.42], [352, 1.42], [363, 1.17], [363, 1.17], [368, 1.51], [368, 1.51], [419, 2.05], [419, 2.05], [435, 1.71], [435, 1.71], [447, 1.17], [447, 1.17], [464, 1.61], [464, 1.61], [478, 0.86], [478, 0.86], [501, 1.03], [501, 1.03], [558, 1.23], [558, 1.23], [658, 1.5], [658, 1.5], [740, 1.31], [740, 1.31], [785, 1.17], [785, 1.17], [806, 1.05], [806, 1.05]]}]}, "measured": ["The measured bulk modulus is 167 GPa, from compression to 8 GPa, on a single crystal (quoted by He et al., 2016).", "The measured mean linear thermal expansion is about 10 × 10⁻⁶/K, from 323 to 1,273 K, by thermomechanical analysis, on a dense polycrystal (Son et al., Journal of the Ceramic Society of Japan, 2016).", "Measured: bulk modulus 165 GPa (karrooite (pseudobrookite type), ordered cations, K' fixed at 4, high-pressure X-ray diffraction).", "Measured: density 3.58 g/cm³.", "Measured: density 3.66 g/cm³.", "Measured: heat capacity 146.86 J/(mol K) (298 K, low-temperature calorimetry).", "Measured: heat capacity 147 J/(mol K), or 18.4 J/(K·mol of atoms) (298.15 K).", "Measured: heat capacity 147 J/(mol K) (298.15 K).", "Measured: linear thermal expansion coefficient 8.22 10⁻⁶/K (298 to 773 K).", "Measured: linear thermal expansion coefficient 15.64 10⁻⁶/K (pseudobrookite, along c, 298 to 873 K, in situ neutron powder diffraction).", "Measured: linear thermal expansion coefficient 10.2 10⁻⁶/K (pseudobrookite, 298 to 873 K, in situ neutron powder diffraction).", "Measured: volume 11.37 Å³/atom (diffraction)."], "ground_state": {"method": "r²SCAN", "program": "dft", "energy_above_hull_meV_per_atom": 0, "magnetic_order": "none"}, "notes_on_the_results": {"notes": ["As a check, a set that samples the zone more coarsely (2 special wavevectors, in supercells of up to 32 atoms) gives a mean coefficient of 7.2 × 10⁻⁶/K and a mean Grüneisen parameter of 1.38. Along an axis the two sets' coefficients differ by up to 0.8 × 10⁻⁶/K. Both sets were chosen by the learned potentials PET-OMAD and PET-MAD, which give 7.3 and 8.1 × 10⁻⁶/K for the mean coefficient, on structures that the potentials relaxed and DFT didn't.", "At 100 K these wavevectors give a mean coefficient of 2.0 × 10⁻⁶/K, which may be far off and isn't counted as a result, since they stand poorly for the lowest modes.", "In the coarser set of wavevectors, the Grüneisen parameters of the groups of modes differ by up to 0.11, and their mean frequencies by up to 1%.", "Modes with a negative Grüneisen parameter cancel 3% of what the rest adds to the mean coefficient. In the coarser set that share is 5%.", "In DFT the crystal has no imaginary mode at the wavevectors that were calculated for these numbers, near the volume that zero-point motion gives it. It is stable throughout the zone in the learned potentials PET-OMAD, PET-MAD and PET-OMat, on structures that the potentials relaxed and DFT didn't.", "A separate calculation of its harmonic spectrum, by frozen waves, found no imaginary mode at its own wavevectors."]}, "run_times": {"this_property": ["The learned potential PET-OMAD, relaxation, and quasi-harmonic phonons in supercells (16-atom unit cell): 4.1 min on 4 vCPUs (AMD EPYC).", "The learned potential PET-MAD, relaxation, and quasi-harmonic phonons in supercells (16-atom unit cell): 4.5 min on 4 vCPUs (AMD EPYC).", "The learned potential PET-OMat, relaxation, and quasi-harmonic phonons in supercells (16-atom unit cell): 3.6 min on 4 vCPUs (AMD EPYC).", "r²SCAN single point, 32 runs (16 atoms, 180 k-points): 8 to 20 s each on 4 vCPUs (AMD EPYC), summing to 6.7 min.", "r²SCAN single point, 294 runs (32 atoms): from 13 s to 47 s (both of those: 48 k-points) on 16 vCPUs (AMD EPYC), summing to 1.8 h.", "Together these used 30 vCPU-hours."]}}